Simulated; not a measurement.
{"material": "amorphous As₂₃Ge₂₁Te₅₆", "family": "selector and phase-change alloys", "design": {"base": "Te", "second": "As", "second_percent": 23, "third": "Ge", "third_percent": 21, "fourth": null, "fourth_percent": 0}, "nominal_atomic_percent": {"As": 23.0, "Ge": 21.0, "Te": 56.0}, "method": "One cell of this glass, which learned potentials quenched from the melt and DFT then relaxed. One cell's values scatter about the glass's. The melts were cooled under a load, which was chosen to bring six trial glasses near their measured densities. So fast a quench leaves more disorder than a real glass has, and the composition may really crystallise or unmix. VASP then calculated the cells in r²SCAN+rVV10 at one k-point, without spin. A cell counts as relaxed if no force is over 0.15 eV/Å. A learned potential proposes how the ions follow a strain or a field, and directions in which it slides are pinned. That can leave one cell's modulus a fifth too high. The moduli are Voigt's averages, an upper bound. Neighbours are counted within 0.4 Å of the sum of their covalent radii but not across four-membered rings, and their means are over the atoms. The mean bond length averages each kind of bond's median. The formation energy is from the elements' crystals and molecules, whose runs had their own cutoff and k-meshes, with no correction. The electrons' responses are plain r²SCAN's. The spectrum is of independent electrons on a finer mesh, with the empty bands raised by HSE06's shift. Tauc's line is fitted where α is 100,000 to 400,000 per cm. The index is at 1550 nm, from that spectrum alone. The index leaves out the defects' absorption, below the Tauc gap or under 0.25 eV in r²SCAN. A nearly gapless cell's index can be a fifth from the others'.", "check_against_measurements": {"summary": "Against measurements on chalcogenide films and glasses, this method's mean error, and its root-mean-square error in a change, were: density 3% low and 4% (32 cases, and 1 with no value); Young's modulus 14% low and 20% (32 cases); index 7% high and 11% (18 cases); dielectric constant κ 4% high and 24% (8 cases, and 2 with no value); Tauc gap 22% low and 29% (27 cases). Over amorphous materials of all sorts, they were 1% high and 2% for 50 bond lengths, and 1% high and 13% for 53 coordination numbers. Between like materials the Tauc gap did no better than predicting no change. There were too few cases to judge dielectric constant κ. No formation energy or thermal conductivity was compared.", "properties": {"density": {"bar": "met", "least_change_taken_as_resolved": "10%"}, "Young's modulus": {"bar": "missed, with an error in a change of 20%, against a bar of 13% and 44% for predicting no change", "least_change_taken_as_resolved": "22%"}, "refractive index": {"bar": "missed, with an error in a change of 11%, against a bar of 3.5% and 22% for predicting no change", "least_change_taken_as_resolved": "13%"}, "mean bond length": {"bar": "missed, with an error in a change of 2.7% among films, against a bar of 2% and 22% for predicting no change", "least_change_taken_as_resolved": "4%"}, "mean coordination number": {"bar": "missed, with an error in a change of 13% (15% among films), against a bar of 10% and 69% for predicting no change", "least_change_taken_as_resolved": "17%"}}, "failed": {"Tauc gap, between like materials": "an error in a change of 29%, against a bar of 9% and 24% for predicting no change"}}, "atoms_in_the_cell": {"As": 22, "Ge": 20, "Te": 54}, "density_g_per_cm3": 5.416, "youngs_modulus_gpa": 24.169, "mean_coordination": 2.667, "mean_bond_length_angstrom": 2.645, "formation_energy_ev_per_atom": 0.079, "bulk_modulus_gpa": 18.408, "shear_modulus_gpa": 9.432, "failures": [], "structure_from_the_learned_potential": {"cubic_cell_side_angstrom": 14.505, "positions_angstrom": {"As": [[2.192, 1.344, 11.245], [0.191, 11.218, 2.033], [5.162, 5.799, 1.23], [12.771, 1.848, 5.613], [1.074, 5.303, 10.289], [1.454, 1.883, 3.453], [0.698, 13.889, 10.888], [3.078, 3.318, 2.245], [5.401, 9.508, 7.331], [2.165, 3.452, 14.394], [8.405, 11.511, 7.2], [1.999, 5.566, 2.502], [6.602, 7.463, 8.125], [6.668, 10.968, 8.911], [2.025, 11.812, 10.913], [0.144, 1.45, 1.408], [14.193, 4.528, 12.166], [1.606, 14.293, 0.341], [2.54, 11.705, 8.508], [14.107, 4.578, 6.389], [3.109, 1.291, 13.567], [10.433, 11.581, 0.216]], "Ge": [[8.71, 7.432, 2.309], [7.474, 14.032, 4.879], [14.295, 6.978, 7.103], [2.841, 6.062, 4.755], [11.16, 13.276, 10.009], [12.081, 4.95, 10.574], [11.244, 5.372, 6.206], [8.657, 4.301, 9.48], [5.235, 13.26, 7.489], [5.315, 8.201, 0.631], [11.984, 6.244, 14.444], [9.315, 4.095, 13.081], [14.453, 13.542, 13.185], [4.097, 4.9, 13.679], [8.954, 1.35, 2.405], [9.974, 13.682, 13.452], [5.065, 4.521, 6.787], [13.745, 7.985, 3.685], [0.462, 13.139, 6.074], [3.17, 0.068, 3.853]], "Te": [[2.318, 4.028, 6.299], [1.181, 0.747, 7.424], [7.806, 8.566, 14.292], [14.064, 5.109, 3.314], [10.247, 2.412, 5.859], [5.062, 14.034, 2.058], [12.747, 14.222, 2.009], [8.927, 5.958, 4.852], [3.71, 9.251, 13.395], [11.311, 7.971, 1.738], [2.184, 12.2, 4.407], [12.729, 10.742, 3.621], [12.27, 0.522, 13.178], [10.427, 9.977, 12.63], [4.872, 9.586, 2.771], [12.42, 11.048, 11.098], [10.211, 6.232, 8.565], [7.639, 4.993, 1.04], [3.312, 9.225, 8.894], [7.823, 11.261, 0.629], [9.464, 13.413, 3.27], [11.728, 3.684, 0.221], [5.42, 6.426, 4.87], [10.704, 3.261, 3.022], [5.51, 3.32, 12.159], [10.442, 6.535, 12.355], [10.795, 11.244, 8.263], [8.365, 1.05, 14.374], [8.728, 8.557, 5.929], [8.665, 10.006, 3.578], [4.17, 0.913, 6.167], [3.373, 6.838, 12.046], [1.528, 8.206, 5.544], [4.4, 12.537, 11.708], [12.128, 8.053, 6.234], [0.966, 8.777, 1.642], [14.006, 11.073, 13.804], [7.192, 3.094, 7.716], [14.396, 6.721, 13.566], [4.547, 6.019, 8.88], [0.029, 11.213, 7.773], [7.535, 8.821, 10.196], [5.879, 11.999, 5.15], [4.427, 0.362, 10.262], [8.018, 14.17, 7.505], [12.858, 0.674, 7.959], [12.639, 13.751, 4.871], [10.383, 2.736, 10.735], [7.226, 5.405, 11.471], [14.295, 7.529, 9.652], [14.1, 3.583, 8.964], [3.717, 11.652, 1.238], [6.744, 1.847, 3.802], [8.749, 13.308, 11.199]]}}, "structure_relaxed_by_dft": {"cubic_cell_side_angstrom": 14.523, "positions_angstrom": {"As": [[2.223, 1.362, 11.234], [0.191, 11.188, 1.922], [5.25, 5.722, 1.143], [12.865, 1.867, 5.726], [1.171, 5.212, 10.479], [1.438, 1.861, 3.395], [0.697, 13.956, 10.849], [3.092, 3.306, 2.224], [5.268, 9.551, 7.386], [2.204, 3.433, 14.367], [8.289, 11.49, 7.237], [1.993, 5.563, 2.422], [6.504, 7.514, 8.154], [6.528, 11.012, 8.98], [1.946, 11.814, 10.862], [0.127, 1.486, 1.334], [14.152, 4.429, 12.221], [1.58, 14.282, 0.322], [2.51, 11.685, 8.458], [14.24, 4.493, 6.578], [3.122, 1.237, 13.579], [10.276, 11.743, 0.209]], "Ge": [[8.735, 7.659, 2.406], [7.458, 14.096, 4.867], [14.436, 6.924, 7.192], [2.882, 6.061, 4.658], [11.129, 13.332, 10.032], [12.161, 5.048, 10.536], [11.32, 5.405, 6.395], [8.701, 4.219, 9.492], [5.263, 13.293, 7.458], [5.339, 8.145, 0.711], [11.94, 6.252, 14.451], [9.277, 4.164, 13.026], [14.452, 13.596, 13.144], [4.145, 4.845, 13.607], [8.889, 1.506, 2.429], [9.857, 13.873, 13.468], [5.137, 4.576, 6.752], [13.694, 8.014, 3.762], [0.486, 13.098, 5.905], [3.177, 0.029, 3.684]], "Te": [[2.418, 3.983, 6.211], [1.278, 0.589, 7.362], [7.791, 8.664, 14.348], [14.101, 5.219, 3.334], [10.355, 2.459, 6.001], [5.137, 13.996, 1.976], [12.707, 14.316, 1.903], [9.18, 5.945, 4.783], [3.694, 9.242, 13.548], [11.359, 7.993, 1.753], [2.19, 12.134, 4.131], [12.679, 10.845, 3.583], [12.274, 0.589, 13.24], [10.166, 10.182, 12.617], [4.934, 9.272, 3.016], [12.332, 10.982, 11.129], [10.032, 6.302, 8.613], [7.781, 5.141, 0.97], [3.181, 9.191, 8.929], [7.659, 11.404, 0.548], [9.43, 13.604, 3.22], [11.615, 3.699, 0.277], [5.448, 6.453, 4.702], [10.757, 3.269, 3.114], [5.494, 3.297, 11.98], [10.458, 6.591, 12.318], [10.663, 11.19, 8.424], [8.263, 1.254, 14.41], [8.663, 8.438, 6.068], [9.68, 10.0, 4.047], [4.168, 0.853, 6.044], [3.233, 6.843, 12.129], [1.58, 8.189, 5.547], [4.286, 12.519, 11.781], [12.259, 8.065, 6.379], [0.867, 8.733, 1.689], [13.97, 11.105, 13.699], [7.12, 2.98, 7.83], [14.368, 6.657, 13.613], [4.467, 6.022, 8.848], [0.059, 11.161, 7.619], [7.388, 8.855, 10.252], [5.967, 11.947, 5.148], [4.446, 0.307, 10.292], [8.026, 14.207, 7.507], [12.993, 0.565, 8.014], [12.653, 13.812, 4.814], [10.535, 2.759, 10.702], [7.218, 5.411, 11.379], [14.404, 7.443, 9.759], [14.271, 3.469, 9.057], [3.968, 11.521, 1.319], [6.702, 1.926, 3.877], [8.676, 13.487, 11.193]]}}, "run_times": ["melt and quench on a learned NEP in LAMMPS, and an anneal on PET-MAD-S 1.6, 6 runs (96 to 104 atoms): 1,003 to 1,110 s each on 4 vCPUs (AMD EPYC).", "r²SCAN+rVV10 relaxation in VASP, 6 runs (96 to 104 atoms): 494 to 2,407 s each on 16 vCPUs (AMD EPYC, Intel Xeon).", "r²SCAN response to a field in VASP, 3 runs (96 to 104 atoms): 2,571 to 6,549 s each on 16 vCPUs (AMD EPYC).", "r²SCAN+rVV10 force constants in VASP, 3 runs (96 to 104 atoms): 542 to 921 s each on 16 vCPUs (AMD EPYC).", "r²SCAN+rVV10 elastic constants in VASP, 6 runs (96 to 104 atoms): 681 to 1,745 s each on 16 vCPUs (AMD EPYC).", "HSE06 levels in VASP, 4 runs (96 to 104 atoms): 164 to 251 s each on 16 vCPUs (AMD EPYC, Intel Xeon).", "r²SCAN optical spectrum in VASP, 4 runs (96 to 104 atoms): 372 to 915 s each on 16 vCPUs (AMD EPYC, Intel Xeon).", "r²SCAN response to a field in VASP, with no result: 77 s on 16 vCPUs (Intel Xeon)."]}